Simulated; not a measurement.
{"formula": "SiO2", "space_group": "P3_221", "property": "a dopant's or impurity's charge states, levels and formation energy", "of": {"defect": "Ag on Si's site"}, "series": ["Guests on Si's site in SiO2 (P3_221)", "Ag on Si's site in different crystals"], "results": {"r²SCAN": {"method": {"name": "r²SCAN supercell at one k-point, searched from several starting structures in PBEsol, with more supplied afterwards, corrected for its size, and set against HSE06's band edges, with the energies of the states that are stable or nearly so from a larger supercell of 162 atoms", "program": "VASP 6.6.1 for the supercells and the alignment of the band edges, and our DFT code for the host's permittivities, gap in HSE06 and competing phases, with our own scripts for the search, the relaxations and the size correction", "known_error": "As it's run here, against 33 measured levels of 4d and 5d metals on a site (21 in Si or Ge), this method was 0.18 eV off on average, or 14% of the gap (35% at worst), and mostly too high, where guessing mid-gap is 26% off. Any that it didn't find in the gap (5) count as at its edge. That passed our mark. The tests of the method as it's run here weren't blind: the calculation, and our rules for which values count, were refined after results on those cases had been seen, though nothing was fitted to them. Formation energies were checked only for 8 interstitial 3d metals in Si, and were 0.43 eV (16%) from measured ones on average, and mostly too low.", "formation_energies": "They are VASP's, all lowered by 0.13 eV, which is our DFT code's difference from it on single points at a charge of −1, each with its own elements. That is because VASP's PAW files here are lighter. At a charge of +3 the shifted energy still lies about 0.22 eV above our DFT code's."}, "values": {"host_band_gap_in_HSE06_eV": 7.79, "stable_charges": [3, 2, 0, -1, -2, -3], "further_charges_may_be_stable": true, "transition_levels": [{"charges": "+3/+2", "above_valence_band_eV": 0.53, "below_conduction_band_eV": 7.27}, {"charges": "+2/0", "above_valence_band_eV": 1.16, "below_conduction_band_eV": 6.63}, {"charges": "0/-1", "above_valence_band_eV": 2.7, "below_conduction_band_eV": 5.09}, {"charges": "-1/-2", "above_valence_band_eV": 4.69, "below_conduction_band_eV": 3.1}, {"charges": "-2/-3", "above_valence_band_eV": 6.39, "below_conduction_band_eV": 1.4}], "formation_energy_with_fermi_level_at_valence_band_top_eV": {"+3": 3.24, "+2": 3.77, "+1": 5.2, "0": 6.09, "-1": 8.8, "-2": 13.49, "-3": 19.88}, "formation_energy_with_fermi_level_in_mid_gap_eV": 4.9, "growth_for_these_energies": {"favours_the_defect": "most", "chemical_potentials_from_elements_at_0_K_eV": {"Ag": 0.0, "Si": -6.86}, "in_equilibrium_with": ["elemental Ag", "O₂ gas at 1000 K and 1 bar"]}, "unpaired_electrons": {"+3": 2, "+2": 3, "0": 1, "-1": 0, "-2": 1, "-3": 0}, "capture_of_a_carrier": {"charge_before": -2, "captures": "hole", "zero_phonon_line_eV": 4.69, "relaxation_energy_eV": 0.88, "mean_phonon_energy_meV": 89, "huang_rhys_factor": 9.9, "classical_barrier_to_nonradiative_capture_eV": 4.15, "emission_peak_if_radiative_eV": 3.82, "emission_width_at_300_K_eV": 0.68}}, "bader_charges": {"method": "Bader's partition of r²SCAN's density in our DFT code, on VASP's structures and spins, in units of e. They are usually much smaller than formal charges.", "by_the_cell's_charge": {"+3": {"guest": 1.26, "atom_that_it_replaces": 3.37, "nearest_neighbours": [{"element": "O", "count": 4, "mean_charge": -1.36, "in_the_perfect_crystal": -1.68}]}, "+2": {"guest": 1.02, "atom_that_it_replaces": 3.37, "nearest_neighbours": [{"element": "O", "count": 2, "mean_charge": -1.22, "in_the_perfect_crystal": -1.68}]}, "0": {"guest": 1.39, "atom_that_it_replaces": 3.37, "nearest_neighbours": [{"element": "O", "count": 4, "mean_charge": -1.21, "in_the_perfect_crystal": -1.68}]}, "−1": {"guest": 1.27, "atom_that_it_replaces": 3.37, "nearest_neighbours": [{"element": "O", "count": 4, "mean_charge": -1.36, "in_the_perfect_crystal": -1.68}]}, "−2": {"guest": 1.04, "atom_that_it_replaces": 3.37, "nearest_neighbours": [{"element": "O", "count": 4, "mean_charge": -1.49, "in_the_perfect_crystal": -1.68}]}, "−3": {"guest": 0.66, "atom_that_it_replaces": 3.37, "nearest_neighbours": [{"element": "O", "count": 4, "mean_charge": -1.59, "in_the_perfect_crystal": -1.68}]}}}, "second_code": {"method": "Our DFT code repeated the stable states in r²SCAN as single points on VASP's structures and spins, with its own PAW files and its own energies of the elements. It then searched each for a lower electronic state, with the spin free and the atoms held. The structures, the band edges, any change in a larger supercell and any hydrogen-like estimate are taken from the first calculation, so those aren't checked.", "levels_above_valence_band": {"(+3/+2)": {"VASP_eV": 0.53, "dft_eV": 0.64, "difference_as_percent_of_the_gap": 1.4}, "(+2/0)": {"VASP_eV": 1.16, "dft_eV": 1.23, "difference_as_percent_of_the_gap": 0.8}, "(0/−1)": {"VASP_eV": 2.7, "dft_eV": 2.69, "difference_as_percent_of_the_gap": -0.2}, "(−1/−2)": {"VASP_eV": 4.69, "dft_eV": 4.64, "difference_as_percent_of_the_gap": -0.6}, "(−2/−3)": {"VASP_eV": 6.39, "dft_eV": 6.39, "difference_as_percent_of_the_gap": 0.0}}, "formation_energy_from_the_elements_in_mid_gap": {"VASP_eV": 11.89, "dft_eV": 11.76, "difference_as_percent": -1.1}, "search_by_charge": {"+3": "It found no state more than 0.05 eV lower.", "+2": "It found no state more than 0.05 eV lower.", "0": "It found no state more than 0.05 eV lower.", "−1": "It found no state more than 0.05 eV lower.", "−2": "It found no state more than 0.05 eV lower.", "−3": "It found no state more than 0.05 eV lower."}}, "g0w0": {"method": "Our DFT code ran G₀W₀ from r²SCAN, without spin–orbit coupling, on the host's own cell, with a k-mesh of 3×3×3, and on the defect's closed shells, with the supercell's 72 sites and one k-point. A closed shell's quasiparticle gives the level with the atoms held, and our own code corrects that for the cell's size, taking its charge as a point. VASP's energy of the relaxation that follows is added where an electron leaves, and subtracted where one arrives. A level that takes several electrons at once is the mean of its steps. These levels weren't converged in the cell's size or checked against measurements, and a d or f level can depend strongly on the functional from which G₀W₀ starts.", "host's_gap_eV": 9.7, "levels": {"(0/−1)": {"r²SCAN's_level_as_percent_of_HSE06's_gap": 35, "G₀W₀'s_level_above_its_valence_band_eV": 3.92, "as_percent_of_its_gap": 40, "steps": [{"from_charge": -1, "to_charge": 0, "G₀W₀'s_level_with_the_atoms_held_eV": 3.18, "r²SCAN's_relaxation_energy_eV": 0.69, "change_in_a_larger_supercell_eV": 0.06}]}, "(−1/−2)": {"r²SCAN's_level_as_percent_of_HSE06's_gap": 60, "G₀W₀'s_level_above_its_valence_band_eV": 5.43, "as_percent_of_its_gap": 56, "steps": [{"from_charge": -1, "to_charge": -2, "G₀W₀'s_level_with_the_atoms_held_eV": 6.24, "r²SCAN's_relaxation_energy_eV": 0.94, "change_in_a_larger_supercell_eV": 0.13}]}, "(−2/−3)": {"r²SCAN's_level_as_percent_of_HSE06's_gap": 82, "G₀W₀'s_level_above_its_valence_band_eV": 7.34, "as_percent_of_its_gap": 76, "steps": [{"from_charge": -3, "to_charge": -2, "G₀W₀'s_level_with_the_atoms_held_eV": 5.98, "r²SCAN's_relaxation_energy_eV": 1.81, "change_in_a_larger_supercell_eV": -0.45}]}}}}, "HSE06": {"method": {"name": "HSE06 supercell at one k-point, with the atoms relaxed from where r²SCAN left them after a search in PBEsol, and also from where the other hybrid did, and from the structures that were supplied afterwards, and corrected for its size, with r²SCAN's changes of energy in a larger supercell of 162 atoms", "program": "Our DFT code, after the semilocal runs in VASP 6.6.1, with our own scripts for the search, the relaxations and the size correction", "known_error": "As it's run here, against 33 measured levels of 4d and 5d metals on a site (21 in Si or Ge), this method was 0.12 eV off on average, or 10% of the gap (32% at worst), and mostly too high, where guessing mid-gap is 26% off. Any that it didn't find in the gap (6) count as at its edge. That passed our mark. The tests of the method as it's run here weren't blind: the calculation, and our rules for which values count, were refined after results on those cases had been seen, though nothing was fitted to them."}, "values": {"host_band_gap_eV": 7.82, "stable_charges": [3, 2, 0, -1, -2, -3], "further_charges_may_be_stable": true, "transition_levels": [{"charges": "+3/+2", "above_valence_band_eV": 0.46, "below_conduction_band_eV": 7.37}, {"charges": "+2/0", "above_valence_band_eV": 1.54, "below_conduction_band_eV": 6.29}, {"charges": "0/-1", "above_valence_band_eV": 2.38, "below_conduction_band_eV": 5.44}, {"charges": "-1/-2", "above_valence_band_eV": 4.4, "below_conduction_band_eV": 3.43}, {"charges": "-2/-3", "above_valence_band_eV": 6.21, "below_conduction_band_eV": 1.61}], "capture_of_a_carrier": {"charge_before": -2, "captures": "hole", "zero_phonon_line_eV": 4.4, "relaxation_energy_eV": 0.99, "mean_phonon_energy_meV": 90, "huang_rhys_factor": null, "classical_barrier_to_nonradiative_capture_eV": 2.95, "emission_peak_if_radiative_eV": 3.41, "emission_width_at_300_K_eV": 0.72}}}, "DD-RSH-CAM": {"method": {"name": "DD-RSH-CAM supercell at one k-point, with the atoms relaxed from where r²SCAN left them after a search in PBEsol, and also from where the other hybrid did, and from the structures that were supplied afterwards, and corrected for its size, with r²SCAN's changes of energy in a larger supercell of 162 atoms", "program": "Our DFT code, after the semilocal runs in VASP 6.6.1, with our own scripts for the search, the relaxations and the size correction", "known_error": "As it's run here, against 31 measured levels of 4d and 5d metals on a site (21 in Si or Ge), this method was 0.17 eV off on average, or 13% of the gap (32% at worst), and mostly too high, where guessing mid-gap is 25% off. Any that it didn't find in the gap (6) count as at its edge. That passed our mark. It gave no value for 2 more. The tests of the method as it's run here weren't blind: the calculation, and our rules for which values count, were refined after results on those cases had been seen, though nothing was fitted to them."}, "values": {"host_band_gap_eV": 10.96, "stable_charges": [3, 2, 0, -1, -2, -3], "further_charges_may_be_stable": true, "transition_levels": [{"charges": "+3/+2", "above_valence_band_eV": 2.2, "below_conduction_band_eV": 8.76}, {"charges": "+2/0", "above_valence_band_eV": 3.64, "below_conduction_band_eV": 7.32}, {"charges": "0/-1", "above_valence_band_eV": 4.83, "below_conduction_band_eV": 6.14}, {"charges": "-1/-2", "above_valence_band_eV": 6.04, "below_conduction_band_eV": 4.92}, {"charges": "-2/-3", "above_valence_band_eV": 8.36, "below_conduction_band_eV": 2.6}], "capture_of_a_carrier": {"charge_before": -2, "captures": "hole", "zero_phonon_line_eV": 6.04, "relaxation_energy_eV": 1.41, "mean_phonon_energy_meV": 87, "huang_rhys_factor": null, "classical_barrier_to_nonradiative_capture_eV": 3.79, "emission_peak_if_radiative_eV": 4.63, "emission_width_at_300_K_eV": 0.85}}}}, "agreement": "The functionals r²SCAN, HSE06 and DD-RSH-CAM agree that this defect can turn positive (a donor level) or negative (an acceptor level), and that it is stable at a charge of +3, +2, 0, −1, −2 and −3. A level counts here however deep it is, and needn't dope the crystal. Further charges may be stable in each. Of the levels that can be compared, (+2/0) differs most: r²SCAN, HSE06 and DD-RSH-CAM put it 15%, 20% and 33% of the way up their gaps, and differ by 18% of the gap. These results aren't independent: they share the structures that were supplied, the hybrids otherwise start from r²SCAN's structures and spins, or from each other's, and try no other charge, and r²SCAN takes HSE06's band edges. At a charge of 0 the two hybrids ended in different structures. Each tried the other's only where its notes say so, and no value of r²SCAN's comes from either. At a charge of +3 their spins differ, with a net moment of 2 μB in r²SCAN, 2 μB in HSE06 and 4 μB in DD-RSH-CAM. At a charge of 0 their spins differ, with a net moment of 1 μB in r²SCAN, 1 μB in HSE06 and 3 μB in DD-RSH-CAM.", "formation_energy_from_the_elements_in_mid_gap": {"about": "The guest comes from its element at 0 K, and any atom that it replaces returns to its own, so no compound limits their chemical potentials. The Fermi level is in the middle of HSE06's gap, and each method has its own lowest charge there. The elements have r²SCAN's structures and magnetic orders in each method, but for weak moments and moves worth under 0.05 eV, and any change that r²SCAN found in a larger supercell is added in each. Unless it's noted otherwise, the r²SCAN and rev-vdW-DF2 values are VASP's, shifted by our DFT code's difference from it on single points in r²SCAN. The HSE06 value comes from the same code and supercells as its levels, with no dispersion forces. The rev-vdW-DF2 value comes from single points in VASP on r²SCAN's structures and spins, at each charge within 0.5 eV of the lowest in r²SCAN. HSE06's and rev-vdW-DF2's formation energies haven't been checked against measurements.", "r²SCAN": {"program": "VASP, shifted towards our DFT code", "charge": -1, "energy_eV": 11.76}, "HSE06": {"program": "our DFT code", "charge": -1, "energy_eV": 12.21, "by_charge_with_fermi_level_at_valence_band_top_eV": {"+3": 10.21, "+2": 10.67, "0": 13.74, "−1": 16.12, "−2": 20.52, "−3": 26.73}}, "rev-vdW-DF2": {"program": "VASP, shifted towards our DFT code", "charge": -1, "energy_eV": 10.94}, "agreement": {"on_the_sign": "they agree", "spread_eV": 1.27, "spread_as_percent_of_the_mean_size": 11}}, "explaining_quantities": {"about": "These are for the first supercell, and the charges that came out stable, except those whose energy is only an estimate. Each functional relaxes from the last one's structure, and stops once it's predicted to gain under 8 meV more (16 in r²SCAN, after its first step), so distances may be a few hundredths of an Å off its own minimum, or still the last one's. One k-point can split bonds that should be equal, by as much as 6% for a soft centre in a narrow gap, and so a splitting of that size doesn't show a real distortion. A guest's move off its site may be false too. Orbitals are Kohn–Sham ones at the supercell's one k-point, which misses the band edges, and count from that functional's own valence-band top with no correction for the cell's charge, so they aren't transition levels. The nearest atoms needn't all be bonded.", "host_band_edges_on_r²SCAN's_structure_with_the_mean_potentials_aligned": {"r²SCAN": {"valence_band_top_eV": 0.0, "conduction_band_bottom_eV": 6.6}, "HSE06": {"valence_band_top_eV": -0.89, "conduction_band_bottom_eV": 6.9}}, "host_static_permittivity_in_r²SCAN_principal_values": [4.4, 4.4, 4.6], "r²SCAN": {"moments_and_shares": "within VASP's atomic spheres", "nearest_atoms_of_the_replaced_atom_Å": {"O": [1.61, 1.61, 1.62, 1.62]}, "by_charge": {"+3": {"nearest_atoms_Å": {"O": [1.92, 1.97, 2.14, 2.17]}, "guest_off_its_site_Å": 1.88, "largest_move_of_a_host_atom_Å": 1.82, "the_cell's_moment_μB": 2, "moment_on_the_guest_μB": 0.0, "highest_filled_orbital": {"eV": 0.28, "percent_on_the_guest": 9}, "lowest_empty_orbital": {"eV": 1.63, "percent_on_the_guest": 44}}, "+2": {"nearest_atoms_Å": {"O": [2.0, 2.09, 2.45, 2.49]}, "guest_off_its_site_Å": 1.92, "largest_move_of_a_host_atom_Å": 1.77, "the_cell's_moment_μB": 3, "moment_on_the_guest_μB": 0.44, "highest_filled_orbital": {"eV": 1.17, "percent_on_the_guest": 44}, "lowest_empty_orbital": {"eV": 1.97, "percent_on_the_guest": 6}}, "0": {"nearest_atoms_Å": {"O": [1.92, 1.92, 2.04, 2.05]}, "guest_off_its_site_Å": 0.56, "largest_move_of_a_host_atom_Å": 0.76, "the_cell's_moment_μB": 1, "moment_on_the_guest_μB": 0.2, "highest_filled_orbital": {"eV": 0.56, "percent_on_the_guest": 20}, "lowest_empty_orbital": {"eV": 1.27, "percent_on_the_guest": 30}}, "-1": {"nearest_atoms_Å": {"O": [1.92, 1.92, 2.14, 2.14]}, "guest_off_its_site_Å": 0.67, "largest_move_of_a_host_atom_Å": 0.78, "the_cell's_moment_μB": 0, "highest_filled_orbital": {"eV": 1.62, "percent_on_the_guest": 32}, "lowest_empty_orbital": {"eV": 2.47, "percent_on_the_guest": 46}}, "-2": {"nearest_atoms_Å": {"O": [2.01, 2.01, 2.25, 2.26]}, "guest_off_its_site_Å": 0.73, "largest_move_of_a_host_atom_Å": 0.88, "the_cell's_moment_μB": 1, "moment_on_the_guest_μB": 0.49, "highest_filled_orbital": {"eV": 2.78, "percent_on_the_guest": 48}, "lowest_empty_orbital": {"eV": 3.74, "percent_on_the_guest": 58}}, "-3": {"nearest_atoms_Å": {"O": [2.2, 2.22, 2.29, 2.34]}, "guest_off_its_site_Å": 0.69, "largest_move_of_a_host_atom_Å": 1.44, "the_cell's_moment_μB": 0, "highest_filled_orbital": {"eV": 3.72, "percent_on_the_guest": 69}, "lowest_empty_orbital": {"eV": 7.11, "percent_on_the_guest": 11}}}}, "HSE06": {"moments_and_shares": "Hirshfeld's and Voronoi's, in our DFT code", "nearest_atoms_of_the_replaced_atom_Å": {"O": [1.61, 1.61, 1.61, 1.61]}, "by_charge": {"+3": {"nearest_atoms_Å": {"O": [1.9, 1.93, 2.12, 2.19]}, "guest_off_its_site_Å": 1.91, "largest_move_of_a_host_atom_Å": 2.01, "the_cell's_moment_μB": 2, "moment_on_the_guest_μB": 0.0, "highest_filled_orbital": {"eV": 0.32, "percent_on_the_guest": 6}, "lowest_empty_orbital": {"eV": 3.12, "percent_on_the_guest": 40}}, "+2": {"nearest_atoms_Å": {"O": [2.0, 2.07, 2.36, 2.45]}, "guest_off_its_site_Å": 1.8, "largest_move_of_a_host_atom_Å": 1.81, "the_cell's_moment_μB": 3, "moment_on_the_guest_μB": 0.46, "highest_filled_orbital": {"eV": 1.67, "percent_on_the_guest": 33}, "lowest_empty_orbital": {"eV": 3.73, "percent_on_the_guest": 0}}, "0": {"nearest_atoms_Å": {"O": [1.89, 1.89, 2.04, 2.04]}, "guest_off_its_site_Å": 0.58, "largest_move_of_a_host_atom_Å": 0.74, "the_cell's_moment_μB": 1, "moment_on_the_guest_μB": 0.14, "highest_filled_orbital": {"eV": 0.46, "percent_on_the_guest": 13}, "lowest_empty_orbital": {"eV": 2.48, "percent_on_the_guest": 23}}, "-1": {"nearest_atoms_Å": {"O": [1.92, 1.93, 1.98, 1.98]}, "guest_off_its_site_Å": 0.21, "largest_move_of_a_host_atom_Å": 0.8, "the_cell's_moment_μB": 0, "highest_filled_orbital": {"eV": 1.33, "percent_on_the_guest": 23}, "lowest_empty_orbital": {"eV": 4.22, "percent_on_the_guest": 43}}, "-2": {"nearest_atoms_Å": {"O": [1.99, 1.99, 2.21, 2.22]}, "guest_off_its_site_Å": 0.68, "largest_move_of_a_host_atom_Å": 0.86, "the_cell's_moment_μB": 1, "moment_on_the_guest_μB": 0.57, "highest_filled_orbital": {"eV": 2.74, "percent_on_the_guest": 36}, "lowest_empty_orbital": {"eV": 5.16, "percent_on_the_guest": 56}}, "-3": {"nearest_atoms_Å": {"O": [2.21, 2.21, 2.31, 2.34]}, "guest_off_its_site_Å": 0.68, "largest_move_of_a_host_atom_Å": 1.49, "the_cell's_moment_μB": 0, "highest_filled_orbital": {"eV": 3.63, "percent_on_the_guest": 56}, "lowest_empty_orbital": {"eV": 8.33, "percent_on_the_guest": 5}}}}, "DD-RSH-CAM": {"moments_and_shares": "Hirshfeld's and Voronoi's, in our DFT code", "nearest_atoms_of_the_replaced_atom_Å": {"O": [1.59, 1.59, 1.59, 1.59]}, "by_charge": {"+3": {"nearest_atoms_Å": {"O": [2.03, 2.14, 2.29, 2.31]}, "guest_off_its_site_Å": 1.93, "largest_move_of_a_host_atom_Å": 2.01, "the_cell's_moment_μB": 4, "moment_on_the_guest_μB": 0.43, "highest_filled_orbital": {"eV": 0.61, "percent_on_the_guest": 11}, "lowest_empty_orbital": {"eV": 6.95, "percent_on_the_guest": 23}}, "+2": {"nearest_atoms_Å": {"O": [1.96, 2.04, 2.29, 2.35]}, "guest_off_its_site_Å": 1.75, "largest_move_of_a_host_atom_Å": 1.93, "the_cell's_moment_μB": 3, "moment_on_the_guest_μB": 0.55, "highest_filled_orbital": {"eV": 1.73, "percent_on_the_guest": 25}, "lowest_empty_orbital": {"eV": 7.71, "percent_on_the_guest": 0}}, "0": {"nearest_atoms_Å": {"O": [1.92, 1.92, 2.38, 2.38]}, "guest_off_its_site_Å": 1.05, "largest_move_of_a_host_atom_Å": 0.85, "the_cell's_moment_μB": 3, "moment_on_the_guest_μB": 0.73, "highest_filled_orbital": {"eV": 1.32, "percent_on_the_guest": 30}, "lowest_empty_orbital": {"eV": 6.98, "percent_on_the_guest": 4}}, "-1": {"nearest_atoms_Å": {"O": [1.89, 1.89, 1.93, 1.93]}, "guest_off_its_site_Å": 0.14, "largest_move_of_a_host_atom_Å": 0.86, "the_cell's_moment_μB": 0, "highest_filled_orbital": {"eV": 1.29, "percent_on_the_guest": 17}, "lowest_empty_orbital": {"eV": 7.79, "percent_on_the_guest": 49}}, "-2": {"nearest_atoms_Å": {"O": [1.98, 1.98, 2.18, 2.18]}, "guest_off_its_site_Å": 0.64, "largest_move_of_a_host_atom_Å": 0.88, "the_cell's_moment_μB": 1, "moment_on_the_guest_μB": 0.69, "highest_filled_orbital": {"eV": 2.75, "percent_on_the_guest": 25}, "lowest_empty_orbital": {"eV": 9.11, "percent_on_the_guest": 66}}, "-3": {"nearest_atoms_Å": {"O": [2.21, 2.22, 2.28, 2.39]}, "guest_off_its_site_Å": 0.68, "largest_move_of_a_host_atom_Å": 1.61, "the_cell's_moment_μB": 0, "highest_filled_orbital": {"eV": 3.73, "percent_on_the_guest": 50}, "lowest_empty_orbital": {"eV": 11.45, "percent_on_the_guest": 4}}}}}, "structure": {"host": {"relaxed_in": "r²SCAN", "relaxed_by": "our DFT code", "cell": {"a": 4.92, "c": 5.416}, "sites": [["Si", "3a", 0.4689, 0, "2/3"], ["O", "6c", 0.1439, 0.7308, 0.5489]], "starting_structure": "a measured one from the Crystallography Open Database"}, "defect_in_r²SCAN": {"supercell_vectors_Å": [[-4.92, -8.521, 0.0], [-9.839, 0.0, 0.0], [0.0, 0.0, -10.832]], "the_16_nearest_atoms_from_the_guest_by_charge_Å": {"+3": [["O", -0.75, -1.56, 0.84], ["O", -0.43, -0.53, -1.84], ["O", 0.28, 1.77, -1.17], ["O", 0.99, 0.57, 1.85], ["Si", 0.15, 0.81, -2.58], ["O", 2.72, 0.08, 0.04], ["Si", 2.43, 1.14, 1.21], ["O", -1.22, 1.77, 2.21], ["O", -2.61, -1.29, -1.19], ["Si", -0.12, 0.91, 3.04], ["Si", -0.05, -2.98, 1.2], ["Si", 1.13, 3.09, -0.62], ["O", 2.09, 2.58, 0.56], ["O", 1.63, 0.61, -3.11], ["O", 1.45, -2.81, 1.81], ["O", 2.67, -2.13, -1.34]], "+2": [["O", -1.13, -1.41, 0.87], ["O", -0.5, -0.28, -2.02], ["O", 2.41, 0.47, -0.03], ["O", 1.01, 0.94, 2.07], ["O", -0.01, 2.23, -1.32], ["Si", -0.07, 1.19, -2.6], ["Si", 2.23, 1.57, 1.17], ["O", -2.56, -0.74, -1.4], ["Si", -0.4, -2.78, 1.22], ["O", 2.35, -1.78, -1.32], ["O", -1.3, 2.12, 2.13], ["Si", -0.27, 1.24, 3.05], ["O", 1.1, -2.55, 1.85], ["O", 1.75, 2.95, 0.52], ["Si", 3.36, -0.7, -0.67], ["O", 1.44, 1.04, -3.14]], "0": [["O", -0.33, 1.85, 0.38], ["O", -0.32, -1.86, -0.38], ["O", 1.29, 0.42, -1.53], ["O", 1.29, -0.41, 1.53], ["Si", -0.43, -2.56, -1.83], ["Si", -0.43, 2.57, 1.83], ["Si", 1.95, 1.89, -1.86], ["Si", 1.96, -1.87, 1.87], ["O", -1.46, -1.9, 2.43], ["O", -1.46, 1.91, -2.43], ["O", -3.31, -0.72, 1.06], ["O", -3.32, 0.74, -1.05], ["O", 2.1, 2.84, -0.57], ["O", 2.11, -2.83, 0.58], ["O", -1.41, -1.8, -2.88], ["O", -1.4, 1.81, 2.89]], "-1": [["O", -0.25, 1.87, 0.36], ["O", -0.26, -1.87, -0.36], ["O", 1.35, 0.37, -1.62], ["O", 1.42, -0.35, 1.56], ["Si", -0.32, 2.55, 1.81], ["Si", -0.33, -2.57, -1.8], ["Si", 2.04, 1.78, -1.88], ["Si", 2.06, -1.77, 1.87], ["O", -3.11, 0.74, -1.02], ["O", -1.34, -1.98, 2.45], ["O", -1.34, 1.99, -2.45], ["O", -3.17, -0.78, 1.05], ["O", 2.24, 2.76, -0.58], ["O", 2.22, -2.79, 0.6], ["O", -1.29, 1.79, 2.88], ["O", -1.3, -1.82, -2.88]], "-2": [["O", -0.33, -1.96, -0.31], ["O", -0.35, 1.95, 0.31], ["O", 1.53, 0.28, -1.63], ["O", 1.55, -0.26, 1.62], ["Si", -0.32, -2.58, -1.75], ["Si", -0.32, 2.59, 1.75], ["Si", 2.15, -1.68, 1.87], ["Si", 2.14, 1.7, -1.88], ["O", -1.29, -1.98, 2.41], ["O", -1.29, 1.99, -2.41], ["O", -3.13, -0.83, 0.99], ["O", -3.13, 0.84, -0.99], ["O", 2.31, -2.68, 0.58], ["O", 2.29, 2.69, -0.58], ["O", -1.25, -1.81, -2.87], ["O", -1.25, 1.83, 2.88]], "-3": [["O", 1.47, 0.8, -1.42], ["O", -1.01, 1.87, 0.64], ["O", -0.9, -2.1, -0.16], ["O", 1.52, 0.04, 1.77], ["Si", -0.54, -2.33, -1.7], ["Si", 2.01, -1.41, 2.02], ["O", 0.98, -2.19, -2.24], ["O", 2.06, -2.47, 0.75], ["O", -1.45, -1.51, 2.55], ["Si", -0.65, 2.73, 1.87], ["Si", 2.04, 2.23, -1.62], ["O", -1.41, -1.47, -2.8], ["O", -1.4, 2.26, -2.23], ["O", -3.36, 1.07, -0.98], ["O", -3.42, -0.43, 1.25], ["O", 0.86, 2.87, 2.49]]}}}, "notes": {"on all the methods": ["Charges from +3 to −3 were calculated, in a supercell of 72 atoms whose images lie 9.8 Å apart. There, at one mean-value k-point, away from Γ, VASP relaxed 144 defect structures with PBEsol, and then, with r²SCAN, the best at each charge that the defect held. A relaxation stops, often at its first step in the second functional, once it is predicted to gain under 4 meV more in the first or 8 meV in the second (16 after its first step), and that gain is counted. One that runs out of steps may have up to 50 meV left. The size correction (after Kumagai and Oba) uses a static permittivity of 4.4 to 4.6 by axis. Of the structures in PBEsol, 84 began from random distortions, at charges of +3, +2, +1, 0, −1, −2 and −3, and eleven of these came to no usable end. Where PBEsol left other forms near the best there, the lowest few were relaxed in r²SCAN too. Last, nine in PBEsol began from the best structure of a nearby charge, which led to a lower state at a charge of +3. That stage, with its finds carried to nearby charges, lowered the first supercell's own state by 0.93 eV at +3, 0.07 eV at −1 and 0.24 eV at −3. Since the first supercell's size can decide between close structures, three more of them, at a charge of −3, were relaxed in r²SCAN in a larger one too. No clearly lower state came of that. After all that, one more structure was supplied, since other runs of ours suggested a lower state or a further stable charge. At −3 there was one from a separate search of ours for the same defect, in r²SCAN and HSE06, whose moves of the atoms were copied from a wider supercell. That one was relaxed in r²SCAN in the first supercell and, if it was sound there, in the larger one, which decides. That lowered r²SCAN's own state by 0.27 eV at −3. No such find was supplied at other charges, whose changes in the larger supercell stay as they were.", "Only the nearest neighbours are listed, so longer bonds may be left out.", "Every value leaves out spin–orbit coupling, which in r²SCAN hardly changes the host's gap.", "The host was relaxed with its symmetry kept. On a coarser k-mesh that both codes took, VASP's gap with the supercell's PAW files differs from our DFT code's in HSE06 by −0.005 eV (−0.1%), and in DD-RSH-CAM by −0.001 eV (+0.0%).", "DD-RSH-CAM's share of exact exchange comes from the electronic permittivity in r²SCAN, and wasn't made self-consistent. Fitted to the screening in the random-phase approximation on r²SCAN's bands, its inverse range is 1.42 Å⁻¹.", "The search can still miss a lower structure. In 91 settled defects of a random sample, twelve further random starting structures at each charge that they held lowered the least energy at some Fermi level by over 0.1 eV in 11, in r²SCAN's first supercell. The median of those falls was 0.4 eV (17% of the gap), and the largest 1.9 eV. Counting unstable charges too, 27 of 424 states fell by over 0.1 eV. This record's values include no such further random structures.", "At a charge of −1 and −3, the search's last stage replaced its earlier state, for a gain of under 0.5 eV. That earlier state could still be the lower in a larger supercell or a hybrid.", "To scale any error here, 0.1 eV is 1.3% of this crystal's gap in HSE06. The tests and other runs of ours that the methods' notes cite mostly used earlier builds of the programs."], "on r²SCAN": ["Aligned by the mean electrostatic potential, HSE06's valence-band top lies 0.89 eV below r²SCAN's, and its conduction-band bottom 0.30 eV above r²SCAN's, whose gap is 6.60 eV with the supercell's settings. Unless it is said below, a deep level stays put while those edges move, so its depth changes by that edge's shift.", "With r²SCAN, VASP also relaxed the states that are stable or nearly so in a larger supercell, of 162 atoms whose images lie 13.8 Å apart, and corrected them likewise. That changed their energies by +0.44 eV at +3, +0.13 eV at +2, −0.04 eV at +1, −0.07 eV at 0, −0.01 eV at −1, +0.11 eV at −2 and −0.34 eV at −3. The results include those changes, while the structures and the relaxation that follows a capture are the first cell's. Any other charge takes the change of the nearest one that was repeated. Counting from the valence-band top, the first cell alone gave (+3/+2) at 0.83 eV; (+2/0) at 1.27 eV; (0/−1) at 2.65 eV; (−1/−2) at 4.56 eV; (−2/−3) at 6.84 eV. A still larger cell might move (+3/+2), (+2/0), (−1/−2) and (−2/−3) by up to as much again, either way.", "The level (+2/0) takes more than one electron at once (negative U), and there the charge +1 lies 0.27 eV higher.", "At a charge of −3, it has 4 O at 2.20 to 2.34 Å, where Si had 4 O at 1.61 Å, and lies 0.7 Å off the site, and one O atom has moved 1.4 Å away from the defect's site. At a charge of −2, with one unpaired electron and 54% of the atoms' spin on one Ag, it has 4 O at 2.01 to 2.26 Å, where Si had 4 O at 1.61 Å, and lies 0.7 Å off the site, and 2 O atoms have moved 0.9 Å away from the defect's site. At a charge of −1, it has 4 O at 1.92 to 2.14 Å, where Si had 4 O at 1.61 Å, and lies 0.7 Å off the site, and 2 O atoms have moved 0.8 Å away from the defect's site. At a charge of 0, with one unpaired electron and 85% of the atoms' spin on two O and one Ag, it has 4 O at 1.92 to 2.05 Å, where Si had 4 O at 1.61 Å, and lies 0.6 Å off the site, and 2 O atoms have moved 0.7 to 0.8 Å away from the defect's site. At a charge of +2, with three unpaired electrons and 84% of the atoms' spin on three O and one Ag, it has 2 O at 2.00 to 2.09 Å, where Si had 4 O at 1.61 Å (of which 2 O are now 3.00 to 3.63 Å away), and lies 1.9 Å off the site, and one O atom has moved 1.8 Å off its site, and two O have formed a bond of 1.29 Å.", "At a charge of −2 the defect can capture a hole from the valence-band top, which frees 4.69 eV. The atoms then move, by 2.7 amu^½ Å in mass-weighted distance, and give 0.88 eV to phonons, so the emission peaks at 3.82 eV. Of that relaxation, 0.35 eV is the correction for the cell's size, mostly for the ions' polarisation beyond it. The motion and its forces are only those within the cell. By the forces that set off that motion, the phonons' mean energy is 89 meV, and so the Huang–Rhys factor is 9.9. That makes the band 0.66 eV wide at half its height in the cold, and 0.68 eV at 300 K. The two states' parabolas cross 4.2 eV up, which is the classical barrier to capture without light. Any error in HSE06's gap passes into these energies. Stiff modes rule the phonons' mean energy, so the Huang–Rhys factor is a lower bound. This isn't the light of a transition within Ag's own d or f shells, which wasn't calculated. The hole is taken from its band's edge, though by this method it first traps itself in this crystal, by 0.68 eV, which would lower the zero-phonon line by as much. In our tests of an earlier version of this method in GaN, emission peaks were 0.15 to 0.9 eV too low, or 4 to 26% of its gap.", "At a charge of +3 and −1 at least one starting structure didn't settle, or moved atoms too far out for this cell, and is left out. Where Ag has a partly filled d or f shell, its levels are less sure, since r²SCAN misplaces such a shell. The study stops at a charge of +3, though the defect may have more electrons to lose. So a level may be missing, and the formation energy too high where the Fermi level is low.", "O₂ is taken as no richer than at 1000 K and 1 bar, and all else is at 0 K. With the Fermi level less than 1.17 eV below the conduction-band bottom its energy is below zero, so it would form until it had pushed the Fermi level back.", "The supercell's shape and volume were held, and the strain around this Ag reaches its images, so the formation energies may be too high or too low.", "The size correction reaches 3.4 eV in the first supercell, so the energy at a charge of +3, −2 and −3 is less sure. The level (+3/+2) lies inside r²SCAN's own valence band, and would leave the gap if it moved with that edge to HSE06's. By this method, the last hole at a charge of +3 is bound hardly more deeply, if at all, than one that traps itself in the perfect crystal, which gains 0.68 eV with its self-interaction avoided. So it may belong or pass to the host, and that charge may not be stable. Its structure at a charge of +3 isn't described here, and may differ by bonds that are broken or made. HSE06 often makes so wide a gap too narrow, by a few tenths of an eV or, in the widest, by over 2 eV, so levels may lie further from one edge or both than is given, and one just inside the true gap may be missed. The edges' error also passes into the formation energies of charged states, and of those with a shallow or localised carrier.", "At a charge of +3 or +2, some of the holes are in a bond between the host's own O atoms. In r²SCAN the lowest such bond that we found in the perfect crystal, calculated likewise, has its own level (+2/0) 1.00 eV below the valence-band top. To move two of the defect's holes into one far away would cost 3.95 eV at +3 and 4.32 eV at +2.", "The chemical potentials rest on energies at 0 K in r²SCAN, by our DFT code, of the elements, the host and any competing phases, each relaxed within its symmetry and searched for lower magnetic states in small cells. Those phases were picked from lists of known and predicted crystals by earlier calculations and learned potentials' estimates, so one may have been missed. Unmeasured cells that seem to be only the host with a little of the guest weren't counted."], "on HSE06": ["Our DFT code then relaxed the perfect cell and 18 of the defect's structures in HSE06, on the same lattice. The perfect cell's atoms moved by up to 0.02 Å, which gained 0.04 eV, and the defect's structures were given the same moves beforehand. The valence-band top and the gap of 7.82 eV are HSE06's by our DFT code for the crystal's own cell, whose atoms were relaxed likewise, but on a k-mesh and with its symmetry kept. That widened the gap by 0.03 eV.", "At each structure's end our DFT code searched for a lower electronic state, with the net spin free. The atoms were held in that search, so it can miss a state that is lower only once they have moved. At a charge of +3 the state that counts is that search's, with two unpaired electrons, and lies 0.54 eV below the state with four unpaired electrons from which the search began, which is part of its gain on relaxing.", "At a charge of +3 the defect was also relaxed from the structure and spin that it has in DD-RSH-CAM, which gave the state that counts, whose gain on relaxing is from there. At a charge of +2 the defect was also relaxed from the structure and spin that it has in DD-RSH-CAM, which gave no clearly lower state that it holds tightly. At a charge of +1 the defect was also relaxed from the structure and spin that it has in DD-RSH-CAM, which gave no clearly lower state that it holds tightly. At a charge of 0 the defect was also relaxed from the structure and spin that it has in DD-RSH-CAM, which gave no clearly lower state that it holds tightly. At a charge of −1 the defect was also relaxed from the structure and spin that it has in DD-RSH-CAM, which gave the state that counts, whose gain on relaxing is from there. At a charge of −3 the defect was also relaxed from the structure and spin that it has in DD-RSH-CAM, which gave no clearly lower state that it holds tightly. Last, this hybrid relaxed the defect straight from each supplied structure. At −3 that gave the state that counts, whose gain on relaxing is from there.", "With r²SCAN, VASP also relaxed the states that are stable or nearly so in a larger supercell, of 162 atoms whose images lie 13.8 Å apart, and corrected them likewise. That changed their energies by +0.44 eV at +3, +0.13 eV at +2, −0.04 eV at +1, −0.07 eV at 0, −0.01 eV at −1, +0.11 eV at −2 and −0.34 eV at −3. HSE06 wasn't run in that cell, and its energies at those charges are given the same changes. A still larger cell might move a level by up to as much again, either way. Any other charge takes the change of the nearest one that was repeated.", "As the Fermi level rises through the gap, the defect's charge goes from +3 to +2, then 0, then −1, then −2, then −3. (+3/+2) lies 0.46 eV above the valence-band top and 7.37 eV below the conduction-band bottom. (+2/0) lies 1.54 eV above the valence-band top and 6.29 eV below the conduction-band bottom. It takes more than one electron at once (negative U), and there the charge +1 lies 0.99 eV higher. (0/−1) lies 2.38 eV above the valence-band top and 5.44 eV below the conduction-band bottom. (−1/−2) lies 4.40 eV above the valence-band top and 3.43 eV below the conduction-band bottom. (−2/−3) lies 6.21 eV above the valence-band top and 1.61 eV below the conduction-band bottom.", "Counting from the valence-band top, the study from r²SCAN's energies, in HSE06's gap of 7.79 eV on r²SCAN's structure, has (+3/+2) at 0.52 eV; (+2/0) at 1.16 eV; (0/−1) at 2.70 eV; (−1/−2) at 4.69 eV; (−2/−3) at 6.39 eV.", "At a charge of −3, it has 4 O at 2.21 to 2.34 Å, where Si had 4 O at 1.61 Å, and lies 0.7 Å off the site, and one O atom has moved 1.5 Å away from the defect's site. At a charge of −2, with one unpaired electron and 57% of the atoms' spin on one Ag, it has 4 O at 1.99 to 2.22 Å, where Si had 4 O at 1.61 Å, and lies 0.7 Å off the site, and 2 O atoms have moved 0.9 Å away from the defect's site. At a charge of −1, it has 4 O at 1.92 to 1.98 Å, where Si had 4 O at 1.61 Å, and 4 O atoms have moved 0.8 Å off their sites. At a charge of 0, with one unpaired electron and 72% of the atoms' spin on two O, it has 4 O at 1.89 to 2.04 Å, where Si had 4 O at 1.61 Å, and lies 0.6 Å off the site, and 2 O atoms have moved 0.7 Å away from the defect's site. At a charge of +2, with three unpaired electrons and 76% of the atoms' spin on two O and one Ag, it has 3 O at 2.00 to 2.36 Å, where Si had 4 O at 1.61 Å (of which 2 O are now 3.09 to 3.70 Å away), and lies 1.8 Å off the site, and one O atom has moved 1.8 Å off its site, and two O have formed a bond of 1.20 Å.", "The defect's own relaxation in HSE06 gained 1.02 eV at +3, 0.24 eV at +2, 0.24 eV at +1, 0.03 eV at 0, 0.19 eV at −1, 0.03 eV at −2 and 2.24 eV at −3.", "At a charge of −2 the defect can capture a hole from the valence-band top, which frees 4.40 eV. The atoms then move, by 7.0 amu^½ Å in mass-weighted distance, and give 0.99 eV to phonons, so the emission peaks at 3.41 eV. Of that relaxation, 0.36 eV is the correction for the cell's size, mostly for the ions' polarisation beyond it. The motion and its forces are only those within the cell. By the forces that set off that motion, the phonons' mean energy is 90 meV. That makes the band 0.70 eV wide at half its height in the cold, and 0.72 eV at 300 K. The two states' parabolas cross 3.0 eV up, which is the classical barrier to capture without light. Any error in HSE06's gap passes into these energies. Stiff modes rule the phonons' mean energy, and far softer ones the atoms' motion, so that Huang–Rhys factor can't be trusted. This isn't the light of a transition within Ag's own d or f shells, which wasn't calculated. This hybrid's light, as it's calculated here, wasn't checked against measurement.", "At a charge of +3 and −1 at least one starting structure didn't settle, or moved atoms too far out for this cell, and is left out. Where Ag has a partly filled d or f shell, its levels are less sure, since its starting structures and spins come mostly from semilocal functionals, and a hybrid too can misplace such a shell. The study stops at a charge of +3, though the defect may have more electrons to lose. So a level may be missing where the Fermi level is low.", "In the study in r²SCAN, the last hole at a charge of +3 is bound hardly more deeply, if at all, than one that traps itself in the perfect crystal, which gains 0.68 eV with its self-interaction avoided. So it may belong or pass to the host, and that charge may not be stable. HSE06 often makes so wide a gap too narrow, by a few tenths of an eV or, in the widest, by over 2 eV, so levels may lie further from one edge or both than is given, and one just inside the true gap may be missed.", "The search can miss holes that are trapped on separate anions, and the hybrid was given a further start for them only where its notes say so, on one choice of atoms. So a state with several holes may lie lower than any here, by some tenths of an eV or more, which would move or add levels on the valence band's side.", "At a charge of +3 or +2, some of the holes are in a bond between the host's own O atoms. In HSE06 the lowest such bond that we found in the perfect crystal, calculated likewise, has its own level (+2/0) 0.93 eV below the valence-band top. To move two of the defect's holes into one far away would cost 4.84 eV at +3 and 4.92 eV at +2."], "on DD-RSH-CAM": ["Our DFT code then relaxed the perfect cell and 17 of the defect's structures in DD-RSH-CAM, on the same lattice. The perfect cell's atoms moved by up to 0.10 Å, which gained 1.10 eV, and the defect's structures were given the same moves beforehand. The valence-band top and the gap of 10.96 eV are DD-RSH-CAM's by our DFT code for the crystal's own cell, whose atoms were relaxed likewise, but on a k-mesh and with its symmetry kept. That widened the gap by 0.13 eV. DD-RSH-CAM's share of exact exchange falls from 100% at short range to 42% at long range, which is the inverse of the crystal's electronic permittivity, and is half way between at 0.3 Å.", "At each structure's end our DFT code searched for a lower electronic state, with the net spin free. The atoms were held in that search, so it can miss a state that is lower only once they have moved. At a charge of +3 the state that counts is that search's, with four unpaired electrons, and lies 0.05 eV below the state with two unpaired electrons from which the search began, which is part of its gain on relaxing. At a charge of +1 the state that counts is that search's, with four unpaired electrons, and lies 0.11 eV below the state with two unpaired electrons from which the search began, which is part of its gain on relaxing. At a charge of 0 the state that counts is that search's, with three unpaired electrons, and lies 0.06 eV below the state with one unpaired electron from which the search began, which is part of its gain on relaxing.", "At a charge of +3 the defect was also relaxed from the structure and spin that it has in HSE06, which gave no clearly lower state that it holds tightly. At a charge of +2 the defect was also relaxed from the structure and spin that it has in HSE06, which gave no clearly lower state that it holds tightly. At a charge of 0 the defect was also relaxed from the structure and spin that it has in HSE06, which gave no clearly lower state that it holds tightly. At a charge of −1 the defect was also relaxed from the structure and spin that it has in HSE06, which gave no clearly lower state that it holds tightly. At a charge of −3 the defect was also relaxed from the structure and spin that it has in HSE06, which gave a lower state than it had until then. Last, this hybrid relaxed the defect straight from each supplied structure. At −3 that gave the state that counts, whose gain on relaxing is from there.", "With r²SCAN, VASP also relaxed the states that are stable or nearly so in a larger supercell, of 162 atoms whose images lie 13.8 Å apart, and corrected them likewise. That changed their energies by +0.44 eV at +3, +0.13 eV at +2, −0.04 eV at +1, −0.07 eV at 0, −0.01 eV at −1, +0.11 eV at −2 and −0.34 eV at −3. DD-RSH-CAM wasn't run in that cell, and its energies at those charges are given the same changes. A still larger cell might move a level by up to as much again, either way. Any other charge takes the change of the nearest one that was repeated.", "As the Fermi level rises through the gap, the defect's charge goes from +3 to +2, then 0, then −1, then −2, then −3. (+3/+2) lies 2.20 eV above the valence-band top and 8.76 eV below the conduction-band bottom. (+2/0) lies 3.64 eV above the valence-band top and 7.32 eV below the conduction-band bottom. It takes more than one electron at once (negative U), and there the charge +1 lies 0.35 eV higher. (0/−1) lies 4.83 eV above the valence-band top and 6.14 eV below the conduction-band bottom. (−1/−2) lies 6.04 eV above the valence-band top and 4.92 eV below the conduction-band bottom. (−2/−3) lies 8.36 eV above the valence-band top and 2.60 eV below the conduction-band bottom.", "Counting from the valence-band top, the study from r²SCAN's energies, in HSE06's gap of 7.8 eV, has (+3/+2) at 0.52 eV; (+2/0) at 1.16 eV; (0/−1) at 2.70 eV; (−1/−2) at 4.69 eV; (−2/−3) at 6.39 eV. That puts (+3/+2) 7.27 eV, (+2/0) 6.63 eV, (0/−1) 5.09 eV, (−1/−2) 3.10 eV and (−2/−3) 1.40 eV below HSE06's conduction-band bottom.", "At a charge of −3, it has 4 O at 2.21 to 2.39 Å, where Si had 4 O at 1.59 Å, and lies 0.7 Å off the site, and one O atom has moved 1.6 Å away from the defect's site. At a charge of −2, with one unpaired electron and 69% of the atoms' spin on one Ag, it has 4 O at 1.98 to 2.18 Å, where Si had 4 O at 1.59 Å, and lies 0.6 Å off the site, and 4 O atoms have moved 0.7 to 0.9 Å off their sites. At a charge of −1, it has 4 O at 1.89 to 1.93 Å, where Si had 4 O at 1.59 Å, and 4 O atoms have moved 0.8 to 0.9 Å off their sites. At a charge of 0, with three unpaired electrons and 87% of the atoms' spin on two O and one Ag, it has 2 O at 1.92 Å, where Si had 4 O at 1.59 Å (of which 2 O are now 2.38 Å away), and lies 1.0 Å off the site, and 2 O atoms have moved 0.8 Å away from the defect's site. At a charge of +2, with three unpaired electrons and 81% of the atoms' spin on two O and one Ag, it has 4 O at 1.96 to 2.35 Å, where Si had 4 O at 1.59 Å (of which 2 O are now 3.08 to 3.67 Å away), and lies 1.8 Å off the site, and one O atom has moved 1.9 Å off its site, and two O have formed a bond of 1.17 Å.", "The defect's own relaxation in DD-RSH-CAM gained 0.97 eV at +3, 0.71 eV at +2, 1.78 eV at +1, 0.82 eV at 0, 0.39 eV at −1, 0.23 eV at −2 and 2.84 eV at −3.", "At a charge of −2 the defect can capture a hole from the valence-band top, which frees 6.04 eV. The atoms then move, by 7.5 amu^½ Å in mass-weighted distance, and give 1.41 eV to phonons, so the emission peaks at 4.63 eV. Of that relaxation, 0.41 eV is the correction for the cell's size, mostly for the ions' polarisation beyond it. The motion and its forces are only those within the cell. By the forces that set off that motion, the phonons' mean energy is 87 meV. That makes the band 0.83 eV wide at half its height in the cold, and 0.85 eV at 300 K. The two states' parabolas cross 3.8 eV up, which is the classical barrier to capture without light. Any error in DD-RSH-CAM's gap passes into these energies. Stiff modes rule the phonons' mean energy, and far softer ones the atoms' motion, so that Huang–Rhys factor can't be trusted. This isn't the light of a transition within Ag's own d or f shells, which wasn't calculated. This hybrid's light, as it's calculated here, wasn't checked against measurement.", "At a charge of +3 and −1 at least one starting structure didn't settle, or moved atoms too far out for this cell, and is left out. Where Ag has a partly filled d or f shell, its levels are less sure, since its starting structures and spins come mostly from semilocal functionals, and a hybrid too can misplace such a shell. The study stops at a charge of +3, though the defect may have more electrons to lose. So a level may be missing where the Fermi level is low.", "In the study in r²SCAN, the last hole at a charge of +3 is bound hardly more deeply, if at all, than one that traps itself in the perfect crystal, which gains 0.68 eV with its self-interaction avoided. So it may belong or pass to the host, and that charge may not be stable. In our tests on oxides of Zn, Cd or main-group metals, DD-RSH-CAM's gap was usually wider than the measured one, in nine of them by 0.7 eV on average. So this gap may be too wide, and levels may lie nearer one edge or both than is given.", "The search can miss holes that are trapped on separate anions, and the hybrid was given a further start for them only where its notes say so, on one choice of atoms. So a state with several holes may lie lower than any here, by some tenths of an eV or more, which would move or add levels on the valence band's side.", "At a charge of +3 or +2, some of the holes are in a bond between the host's own O atoms. We have no sound result for such a bond in the perfect crystal, which may form it as readily, so a level at which it forms may be the host's rather than the guest's."]}, "run_times": ["HSE06 single point, with a search for lower states, in our DFT code (72 atoms): 142 s on 8 vCPUs (AMD EPYC).", "HSE06 relaxation, with a search for lower states, in our DFT code, 11 runs (72 atoms): 133 to 6,343 s each on 8 vCPUs (AMD EPYC, Intel Xeon).", "HSE06 band edges of the host in our DFT code (9 atoms): 10 s on 16 vCPUs (AMD EPYC).", "HSE06 relaxation of the host's own cell in our DFT code (9 atoms): 19 s on 8 vCPUs (AMD EPYC).", "HSE06 band edges of the host in our DFT code (9 atoms): 29 s on 8 vCPUs (Intel Xeon).", "HSE06 relaxation, with a search for lower states, in our DFT code, 10 runs (72 atoms): 16 to 86 s each on one H200.", "DD-RSH-CAM single point, with a search for lower states, in our DFT code, 2 runs (72 atoms): 212 to 437 s each on 8 vCPUs (AMD EPYC, Intel Xeon).", "DD-RSH-CAM relaxation, with a search for lower states, in our DFT code, 11 runs (72 atoms): 233 to 7,051 s each on 8 vCPUs (AMD EPYC, Intel Xeon).", "DD-RSH-CAM band edges of the host in our DFT code (9 atoms): 22 s on 16 vCPUs (AMD EPYC).", "DD-RSH-CAM relaxation of the host's own cell in our DFT code (9 atoms): 56 s on 8 vCPUs (AMD EPYC).", "DD-RSH-CAM band edges of the host in our DFT code (9 atoms): 30 s on 8 vCPUs (AMD EPYC).", "DD-RSH-CAM relaxation, with a search for lower states, in our DFT code, 10 runs (72 atoms): 33 to 140 s each on one H200.", "HSE06 single point, with a search for lower states, in our DFT code (72 atoms): 13 s on one H200.", "HSE06 single point of a reference in our DFT code, 2 runs (1 to 2 atoms): 11 to 16 s each on 8 vCPUs (AMD EPYC).", "r²SCAN single point, with a search for lower states, in our DFT code, 7 runs (72 atoms): 26 to 252 s each on 8 vCPUs (AMD EPYC, Intel Xeon).", "r²SCAN single point of a reference in our DFT code, 2 runs (1 to 2 atoms): 3 to 4 s each on 8 vCPUs (AMD EPYC).", "G₀W₀ of the host in our DFT code (9 atoms): 6 s on 16 vCPUs (AMD EPYC).", "G₀W₀ of a doped supercell in our DFT code, 2 runs (72 atoms): 41 to 349 s each on 16 vCPUs (AMD EPYC, Intel Xeon)."]}